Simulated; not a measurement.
{"formula": "C14H19CrNO2S2", "space_group": "P-1", "property": "electric field gradients and quadrupole couplings", "method": {"name": "r²SCAN+rVV10", "program": "dft", "known_error": "In our tests on 74 crystals, 83 quadrupole couplings of various elements lay typically 10% from the measured ones, and within 25% four times in five, though small ones can be far off."}, "notes": ["The gradients are for atoms at rest. Vzz is the tensor's principal value of largest size. A coupling is the size of eQVzz/h, for the isotope's tabulated quadrupole moment Q (Stone, IAEA, INDC(NDS)-0833, 2021). A site's number counts its element's sites in the structure's order.", "Our tests had no ²H, and no ¹⁴N in a molecule. Where water or a CH₃, NH₃ or NH₄ group turns, a measured coupling is an average, and can be far smaller.", "The remaining notes are on the crystal's structure and ground state.", "In a crystal of molecules, the gap in r²SCAN+rVV10 was typically 35 to 45% narrower than by G₀W₀ in our tests."], "caution": "Some of these results are doubtful; see the notes after them.", "structure": {"cell": {"a": 7.601, "b": 9.873, "c": 10.007, "alpha": 79.55, "beta": 82.88, "gamma": 82.6}, "sites": [["N", "2i", 0.124, 0.2505, 0.146], ["H", "2i", 0.0203, 0.0715, 0.1321], ["H", "2i", 0.039, 0.4862, 0.8739], ["H", "2i", 0.0648, 0.8421, 0.5871], ["H", "2i", 0.0427, 0.3308, 0.3208], ["H", "2i", 0.0859, 1.0007, 0.6375], ["H", "2i", 0.0812, 0.5699, 0.2417], ["H", "2i", 0.1278, 0.0482, 0.3655], ["H", "2i", 0.1901, 0.5369, 0.0824], ["H", "2i", 0.2011, 0.7311, 0.9435], ["H", "2i", 0.2357, 0.6893, 0.7767], ["H", "2i", 0.2484, 0.6796, 0.3554], ["H", "2i", 0.2964, 0.8473, 0.8067], ["H", "2i", 0.2766, 0.8435, 0.1086], ["H", "2i", 0.3227, 0.4014, 0.3617], ["H", "2i", 0.3545, 0.227, 0.3356], ["H", "2i", 0.4285, 0.3603, 0.2043], ["H", "2i", 0.4282, 0.7793, 0.522], ["H", "2i", 0.4283, -0.0058, 0.6217], ["H", "2i", 0.4753, 0.0433, 0.1223], ["Cr", "2i", 0.3934, 0.2426, 0.7424], ["C", "2i", 0.0078, 0.9125, 0.6575], ["C", "2i", 0.0136, 0.8461, 0.8066], ["C", "2i", 0.0906, 0.5024, 0.1654], ["C", "2i", 0.141, 0.3539, 0.2334], ["C", "2i", 0.1974, 0.7735, 0.8353], ["C", "2i", 0.2055, 0.2595, 0.644], ["C", "2i", 0.2121, 0.2486, 0.0227], ["C", "2i", 0.3235, 0.3341, 0.2863], ["C", "2i", 0.3209, 0.7691, 0.3274], ["C", "2i", 0.3339, 0.8566, 0.1983], ["C", "2i", 0.3625, 0.4234, 0.6645], ["C", "2i", 0.4157, 0.8228, 0.4163], ["C", "2i", 0.4388, 0.9624, 0.2055], ["C", "2i", 0.4911, 0.9418, 0.3401], ["O", "2i", 0.0872, 0.2759, 0.5774], ["O", "2i", 0.3348, 0.5371, 0.6092], ["S", "2i", 0.1722, 0.1446, 0.9121], ["S", "2i", 0.3772, 0.3473, 0.9442]], "relaxed_in": "r²SCAN+rVV10", "starting_structure": "a measured one from the Crystallography Open Database"}, "values": {"sites": {"N": {"Vzz_1e21_V_per_m2": -7.65, "asymmetry": 0.07, "Vzz_axis": "at 87° to its shortest bond (to C)", "isotope": "14N", "quadrupole_coupling_size_MHz": 3.78, "highest_NQR_line_MHz": 2.9}, "H1": {"Vzz_1e21_V_per_m2": 2.59, "asymmetry": 0.08, "isotope": "2H", "quadrupole_coupling_size_MHz": 0.179, "highest_NQR_line_MHz": 0.138}, "H2": {"Vzz_1e21_V_per_m2": 2.77, "asymmetry": 0.03, "isotope": "2H", "quadrupole_coupling_size_MHz": 0.191, "highest_NQR_line_MHz": 0.145}, "H3": {"Vzz_1e21_V_per_m2": 2.78, "asymmetry": 0.03, "isotope": "2H", "quadrupole_coupling_size_MHz": 0.192, "highest_NQR_line_MHz": 0.146}, "H4": {"Vzz_1e21_V_per_m2": 2.68, "asymmetry": 0.08, "isotope": "2H", "quadrupole_coupling_size_MHz": 0.185, "highest_NQR_line_MHz": 0.143}, "H5": {"Vzz_1e21_V_per_m2": 2.81, "asymmetry": 0.03, "isotope": "2H", "quadrupole_coupling_size_MHz": 0.194, "highest_NQR_line_MHz": 0.147}, "H6": {"Vzz_1e21_V_per_m2": 2.83, "asymmetry": 0.03, "isotope": "2H", "quadrupole_coupling_size_MHz": 0.195, "highest_NQR_line_MHz": 0.148}, "H7": {"Vzz_1e21_V_per_m2": 2.81, "asymmetry": 0.03, "isotope": "2H", "quadrupole_coupling_size_MHz": 0.194, "highest_NQR_line_MHz": 0.147}, "H8": {"Vzz_1e21_V_per_m2": 2.8, "asymmetry": 0.03, "isotope": "2H", "quadrupole_coupling_size_MHz": 0.193, "highest_NQR_line_MHz": 0.147}, "H9": {"Vzz_1e21_V_per_m2": 2.83, "asymmetry": 0.01, "isotope": "2H", "quadrupole_coupling_size_MHz": 0.196, "highest_NQR_line_MHz": 0.147}, "H10": {"Vzz_1e21_V_per_m2": 2.76, "asymmetry": 0.03, "isotope": "2H", "quadrupole_coupling_size_MHz": 0.19, "highest_NQR_line_MHz": 0.144}, "H11": {"Vzz_1e21_V_per_m2": 2.99, "asymmetry": 0.05, "isotope": "2H", "quadrupole_coupling_size_MHz": 0.207, "highest_NQR_line_MHz": 0.158}, "H12": {"Vzz_1e21_V_per_m2": 2.84, "asymmetry": 0.03, "isotope": "2H", "quadrupole_coupling_size_MHz": 0.197, "highest_NQR_line_MHz": 0.149}, "H13": {"Vzz_1e21_V_per_m2": 2.95, "asymmetry": 0.04, "isotope": "2H", "quadrupole_coupling_size_MHz": 0.204, "highest_NQR_line_MHz": 0.155}, "H14": {"Vzz_1e21_V_per_m2": 2.8, "asymmetry": 0.03, "isotope": "2H", "quadrupole_coupling_size_MHz": 0.194, "highest_NQR_line_MHz": 0.147}, "H15": {"Vzz_1e21_V_per_m2": 2.82, "asymmetry": 0.04, "isotope": "2H", "quadrupole_coupling_size_MHz": 0.195, "highest_NQR_line_MHz": 0.148}, "H16": {"Vzz_1e21_V_per_m2": 2.77, "asymmetry": 0.03, "isotope": "2H", "quadrupole_coupling_size_MHz": 0.191, "highest_NQR_line_MHz": 0.145}, "H17": {"Vzz_1e21_V_per_m2": 2.97, "asymmetry": 0.05, "isotope": "2H", "quadrupole_coupling_size_MHz": 0.205, "highest_NQR_line_MHz": 0.156}, "H18": {"Vzz_1e21_V_per_m2": 2.97, "asymmetry": 0.06, "isotope": "2H", "quadrupole_coupling_size_MHz": 0.205, "highest_NQR_line_MHz": 0.157}, "H19": {"Vzz_1e21_V_per_m2": 2.92, "asymmetry": 0.05, "isotope": "2H", "quadrupole_coupling_size_MHz": 0.202, "highest_NQR_line_MHz": 0.154}, "Cr": {"Vzz_1e21_V_per_m2": 4.24, "asymmetry": 0.48, "isotope": "53Cr", "quadrupole_coupling_size_MHz": 15.4, "highest_NQR_line_MHz": 7.97}, "C1": {"Vzz_1e21_V_per_m2": 0.77, "asymmetry": 0.21}, "C2": {"Vzz_1e21_V_per_m2": 3.43, "asymmetry": 0.33}, "C3": {"Vzz_1e21_V_per_m2": 0.86, "asymmetry": 0.23}, "C4": {"Vzz_1e21_V_per_m2": 3.56, "asymmetry": 0.29}, "C5": {"Vzz_1e21_V_per_m2": 0.66, "asymmetry": 0.41}, "C6": {"Vzz_1e21_V_per_m2": -6.02, "asymmetry": 0.1}, "C7": {"Vzz_1e21_V_per_m2": 1.88, "asymmetry": 0.14}, "C8": {"Vzz_1e21_V_per_m2": 0.74, "asymmetry": 0.43}, "C9": {"Vzz_1e21_V_per_m2": 2.47, "asymmetry": 0.32}, "C10": {"Vzz_1e21_V_per_m2": 2.83, "asymmetry": 0.2}, "C11": {"Vzz_1e21_V_per_m2": -6.08, "asymmetry": 0.1}, "C12": {"Vzz_1e21_V_per_m2": 2.17, "asymmetry": 0.37}, "C13": {"Vzz_1e21_V_per_m2": 2.6, "asymmetry": 0.23}, "C14": {"Vzz_1e21_V_per_m2": 2.06, "asymmetry": 0.21}, "O1": {"Vzz_1e21_V_per_m2": 1.0, "asymmetry": 0.75, "isotope": "17O", "quadrupole_coupling_size_MHz": 0.619, "highest_NQR_line_MHz": 0.171}, "O2": {"Vzz_1e21_V_per_m2": -1.04, "asymmetry": 0.96, "isotope": "17O", "quadrupole_coupling_size_MHz": 0.642, "highest_NQR_line_MHz": 0.171}, "S1": {"Vzz_1e21_V_per_m2": 16.6, "asymmetry": 0.55, "isotope": "33S", "quadrupole_coupling_size_MHz": 27.9, "highest_NQR_line_MHz": 14.6}, "S2": {"Vzz_1e21_V_per_m2": 17.2, "asymmetry": 0.47, "isotope": "33S", "quadrupole_coupling_size_MHz": 28.8, "highest_NQR_line_MHz": 14.9}}}, "ground_state": {"method": "r²SCAN+rVV10", "program": "dft", "energy_above_hull_meV_per_atom": 192, "magnetic_order": "none"}, "notes_on_the_results": {"notes": ["By Löwdin's projections, N's p orbital along the axis of Vzz holds 1.52 electrons, and the two across it 1.18 each on average. These counts move charge from anions to cations, so they compare only between sites with like neighbours, and to about 0.03 electron. In our tests such counts followed large changes of a gradient, but not always those of about 10%.", "Where the asymmetry is near 1, Vzz's sign and axis say little.", "The remaining notes are on the crystal's structure and ground state.", "Its volume ends 5% smaller than in the measured structure from which it began. The calculation leaves out thermal and zero-point expansion."]}, "run_times": {"this_property": ["r²SCAN+rVV10 single point with electric field gradients (78 atoms, 60 k-points): 24 s on 16 vCPUs (AMD EPYC).", "r²SCAN+rVV10 single point (78 atoms, 60 k-points): 1.8 min on 16 vCPUs (Intel Xeon).", "Together these used 35 vCPU-minutes."]}}